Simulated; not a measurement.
{"formula": "PdI2Br", "space_group": "Pmmn", "property": "electric field gradients and quadrupole couplings", "method": {"name": "r²SCAN+rVV10", "program": "dft", "known_error": "In our tests on 74 crystals, 83 quadrupole couplings of various elements lay typically 10% from the measured ones, and within 25% four times in five, though small ones can be far off."}, "notes": ["The gradients are for atoms at rest. Vzz is the tensor's principal value of largest size. A coupling is the size of eQVzz/h, for the isotope's tabulated quadrupole moment Q (Stone, IAEA, INDC(NDS)-0833, 2021). A site's number counts its element's sites in the structure's order.", "Spin–orbit coupling is left out, which can move the gradients at and beside I. In our tests it moved some heavy elements' by next to nothing, and Bi's in Bi₂Se₃ by over half."], "caution": "The crystal's structure or ground state is in some doubt; see the notes after the results.", "structure": {"origin_choice": 2, "cell": {"a": 3.797, "b": 5.725, "c": 10.882}, "sites": [["Pd", "2a", 0.25, 0.25, 0.2434], ["I", "2b", 0.25, 0.75, 0.2442], ["I", "2b", 0.25, 0.75, 0.5871], ["Br", "2b", 0.25, 0.75, 0.9129]], "relaxed_in": "r²SCAN+rVV10", "starting_structure": "a calculated one from the Alexandria database"}, "values": {"sites": {"Pd": {"Vzz_1e21_V_per_m2": null}, "I1": {"Vzz_1e21_V_per_m2": 70.3, "asymmetry": 0.03, "isotope": "127I", "quadrupole_coupling_size_MHz": 1169, "highest_NQR_line_MHz": 351}, "I2": {"Vzz_1e21_V_per_m2": -72.0, "asymmetry": 0.01, "isotope": "127I", "quadrupole_coupling_size_MHz": 1198, "highest_NQR_line_MHz": 359}, "Br": {"Vzz_1e21_V_per_m2": -43.6, "asymmetry": 0.0, "Vzz_axis": "along b", "isotope": "79Br", "quadrupole_coupling_size_MHz": 326, "highest_NQR_line_MHz": 163}}}, "ground_state": {"method": "r²SCAN+rVV10", "program": "dft", "energy_above_hull_meV_per_atom": 49, "magnetic_order": "none"}, "notes_on_the_results": {"notes": ["In 10²¹ V/m², Vzz comes out as −7.29 (asymmetry 0.07) at Pd. That isn't given as a value, since it's what is left of large parts that cancel, on which our codes have disagreed.", "By Löwdin's projections, Br's p orbital along the axis of Vzz holds 1.97 electrons, and the two across it 1.63 each on average. These counts move charge from anions to cations, so they compare only between sites with like neighbours, and to about 0.03 electron. In our tests such counts followed large changes of a gradient, but not always those of about 10%.", "At I1 and I2, a coarser mesh of k-points may change the gradient by up to a quarter, or by 0.04 × 10²¹ V/m² where it is small.", "The remaining notes are on the crystal's structure and ground state.", "The crystal's relaxation moved far from the starting structure.", "The crystal's relaxation began in space group P2_1/m with 8 atoms in the primitive cell, and ended within 0.03 Å of the higher symmetry of space group Pmmn.", "In our runs, under 1% of the halogen-rich crystals that began from a measured structure were metals without moments. So the real crystal may distort, split its valences or take moments, and have a gap, though HSE06 seldom opened one in such a metal's own structure."]}, "run_times": {"this_property": ["r²SCAN+rVV10 single point with electric field gradients, 2 runs (8 atoms): 14 s (768 k-points) and 17 s (1,664 k-points) on 16 vCPUs.", "r²SCAN+rVV10 single point (8 atoms, 360 k-points): 27 s on 16 vCPUs (Intel Xeon).", "Together these used 15 vCPU-minutes."]}}